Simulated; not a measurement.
{"formula": "Dy6Cu16Al7", "space_group": "Fm-3m", "property": "relaxed structure and formation energy", "method": {"name": "r²SCAN", "program": "our DFT code", "known_error": "On compounds of trivalent lanthanides with 4f in the core in our tests, it missed measured volumes by 1.5% and five formation enthalpies by 0.1 eV per atom on average. Its competing phases and elements may have used any of our builds. Put on one zero, their energies agreed within 0.13 meV per atom in nine of ten, but about one magnetic run in fifty ended in another state."}, "notes": ["A learned potential took the relaxation's first steps, and DFT finished it. No distortion of lower symmetry was looked for, except any that an order of spins or orbitals brings, so the crystal may be unstable against one.", "The hull is built from a list of measured and predicted phases of these elements, in the same method. Most of those were relaxed by a learned potential and then loosely by DFT, which in a few left the potential's cell as it was.", "The states at the Fermi level are averaged over about 0.1 eV.", "A label such as Cu1 counts that element's sites, in the structure's order.", "Our list of phases has no other structure of this formula, so none was compared.", "Dy is calculated as trivalent, with its 4f electrons held in the core, so their moment and levels are left out. Its PAW file is pslibrary's, regenerated with an added f projector that was set by agreement with VASP.", "Holding 4f in the core leaves false steps in formation energy from one lanthanide to the next. The energy above the hull mostly cancels these steps. A frozen 4f shell overstates the lanthanides' contraction."], "caution": "Some of these results are doubtful; see the notes after them.", "values": {"formation_energy_eV_per_atom": -0.407, "energy_above_hull_meV_per_atom": 0, "band_gap_eV": 0.0, "states_at_fermi_level_per_eV_per_atom": 0.43, "unenhanced_sommerfeld_coefficient_mJ_per_K2_per_mol_of_atoms": 1.02, "density_g_per_cm3": 7.9, "volume_Å3_per_atom": 15.81, "magnetic_order_without_4f_moments": "ferromagnetic", "kind_of_order_is_decided_in_this_method": false, "net_moment_without_4f_moments_μB_per_formula_unit": 0.67, "dimensions_of_bonding": 3, "is_polar": false, "nearest_neighbours_Å": {"Cu–Al": 2.5, "Dy–Cu": 2.9}, "neighbours": {"Dy": "8 Cu (4 at 2.90 and 4 at 3.05 Å), 4 Al at 3.09 Å and 4 Dy at 3.74 Å [1 more Al at 3.47 Å]", "Cu1": "4 Al (1 at 2.60 and 3 at 2.67 Å), 6 Cu (3 at 2.65 and 3 at 3.00 Å) and 3 Dy at 2.90 Å", "Cu2": "3 Al at 2.50 Å, 6 Cu (3 at 2.64 and 3 at 2.65 Å) and 3 Dy at 3.05 Å [icosahedron]", "Al1": "8 Cu at 2.60 Å [cube]", "Al2": "8 Cu (4 at 2.50 and 4 at 2.67 Å) and 4 Dy at 3.09 Å [icosahedron]"}, "lowest_mixture_of_other_formulas": [{"formula": "Dy2Cu7Al3", "space_group": "P2/m", "share_of_atoms": 0.414, "formation_energy_eV_per_atom": -0.398, "structure_is_by_analogy": true}, {"formula": "DyCu4Al", "space_group": "Cmmm", "share_of_atoms": 0.345, "formation_energy_eV_per_atom": -0.343, "structure_is_by_analogy": true}, {"formula": "DyCuAl", "space_group": "P-62m", "share_of_atoms": 0.241, "formation_energy_eV_per_atom": -0.503, "structure_is_from": "the Materials Project"}], "energy_above_that_mixture_meV_per_atom": -2}, "structure": {"cell": {"a": 12.24}, "sites": [["Dy", "24e", 0.2838, 0, 0], ["Cu", "32f", 0.1225, 0.1225, 0.1225], ["Cu", "32f", 0.3262, 0.3262, 0.3262], ["Al", "4a", 0, 0, 0], ["Al", "24d", 0, 0.25, 0.25]], "relaxed_in": "r²SCAN", "before_relaxation": {"source": "a calculated one from the Materials Project", "space_group": "Fm-3m", "cell": {"a": 12.299}, "sites": [["Dy", "24e", 0.2865, 0, 0], ["Cu", "32f", 0.1216, 0.1216, 0.1216], ["Cu", "32f", 0.3269, 0.3269, 0.3269], ["Al", "4a", 0, 0, 0], ["Al", "24d", 0, 0.25, 0.25]]}}, "notes_on_the_results": {"notes": ["Its moments are too faint for the states to be ranked, so the kind of order isn't decided.", "Its only moments lie outside the 4f shells of Dy. The real crystal's order would be set by the 4f moments, which are left out.", "The formation energy is relative to hcp Dy (taken without spin, though weak 5d moments would lower that metal by about 20 meV per atom in r²SCAN with 4f frozen), fcc Cu and fcc Al.", "The relaxed crystal is itself among the listed phases, one from the Materials Project, and the Materials Project or the COD lists a sample in its space group.", "DFT often gives a metal weak moments, outside its 4f shells, that the real one lacks, so this one's may not be real. In the real crystal, ordered 4f spins can induce such weak moments, and set their order."]}, "run_times": {"relaxation_and_ground_state": ["The learned potential PET-OMat, first guess at the structure, which DFT may not use (29 atoms): 10 s on 4 vCPUs (AMD EPYC).", "Our DFT code, r²SCAN single point, 4 runs (29 atoms): from 19 s (4×4×4 k-mesh, light settings) to 43 s (3×3×3 k-mesh, spin-polarised) on 4 vCPUs (AMD EPYC), summing to 2.2 min.", "Our DFT code, r²SCAN single point, 6 runs (spin-polarised): from 23 s (29 atoms, 4×4×4 k-mesh, light settings) to 1.7 min (58 atoms, 32 k-points, light settings) on 16 vCPUs (AMD EPYC), summing to 6.7 min.", "Our DFT code, r²SCAN relaxation (29 atoms, 5×5×5 k-mesh, spin-polarised, 10 steps): 98 s on 16 vCPUs (AMD EPYC).", "Our DFT code, r²SCAN single point with band energies (29 atoms, 6×6×6 k-mesh, bands at 29 k-points, spin-polarised): 76 s on 16 vCPUs (AMD EPYC).", "Together these used 2.7 vCPU-hours."]}}